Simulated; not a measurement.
{"material": "Ag on InGaP₂(001)", "family": "semiconductors under one contact", "design": {"semiconductor": "InGaP2", "face": "(001)", "contact": "Ag"}, "name": "Ag on InGaP₂(001)", "semiconductor": "InGaP2", "semiconductor_face": "(001)", "contact": "Ag", "contact_structure": "fcc", "contact_space_group": "Fm-3m", "spin": "none, so any magnetic order is left out", "terminating_element": null, "segregated_element": null, "method": "Periodic cells of alternating semiconductor and contact, each with two interfaces and its own orientation of the contact, which takes the strain. The learned potential PET-MAD chose each cell's endings and arrangement. Our DFT code then relaxed all but the semiconductor's middle in r²SCAN (PAW, 480 eV). A barrier joins r²SCAN's Fermi level to the bulk's HSE06 band edges through the electrostatic potential in that middle, with spin–orbit coupling in the valence edge. It and the interface energy are means of the cell's two interfaces. The interface energy is against the bulk semiconductor and the strained contact, whose strain energy is the learned potential's, at the chemical potentials given, which are in the middle of any range that is left free, and against the pure element for any added atoms. That with no reservoir has each cell at the potentials that favour it least, of those that the two crystals allow with the difference between the two mixed elements held as given. A relaxation has settled once its forces are under 0.12 eV/Å and the next step promises under 0.03 eV, or once they are under 0.35 eV/Å and two steps have gained under 0.03 eV.", "check_against_measurements": {"summary": "The calculated electron barriers were compared with 84 published values, for cleanly laid metals and a few silicides on 16 semiconductors, and their difference between two semiconductors under one contact was 0.42 eV off (root mean square), or 0.38 eV without two partly finished cases. Diamond, SiC, GaN and ZnO were then set aside, as their barriers had been 0.6 to 1.2 eV off in separate checks of changing the contact, and on the other eleven it was 0.30 eV off, against 0.58 eV for predicting none, with barriers that were 0.16 eV too low on average, and nearly 0.4 eV on ZnS, ZnTe and CdTe. The difference between two contacts on one III–V crystal was worse than predicting none, and so was that between two nitrides or other such compounds on Si or Ge. On Ge, counting a later comparison, six of the seven contacts that were calculated under 0.35 eV measure 0.49 to 0.60. The ordered alloys, InAs, GaSb, AlSb, AlP, BP, BAs, BeTe, CdSe, the polar faces of CdS, compound contacts on any of these but Si and Ge, hole barriers, interface energies and the effect of changing the face are unchecked.", "properties": {"electron barrier": {"bar": "missed, with an error in a change of 0.42 eV, against a bar of 0.40 and 1.50 for predicting no change, once two partly finished cases are counted", "least_change_taken_as_resolved": "0.45 eV"}}, "failed": {"a barrier's change between two contacts on one III–V crystal": "an error in a change of 0.22 eV, against a bar of 0.40 and 0.17 for predicting no change", "a barrier's change between two nitrides or other such compounds on Si or Ge": "an error in a change of 0.36 eV, against a bar of 0.40 and 0.26 for predicting no change"}}, "notes": ["every interface is clean and at 0 K; the search lets the outer 3 to 4 Å of each crystal mix, which for a reactive metal can take up most or all of the contact, as that may be only 11 Å thick", "the search is short and can miss the lowest arrangement, and the barriers have no image lowering or band bending", "the k-mesh is shifted to leave out the zone's centre, so states at a band's very edge aren't sampled; a negative barrier means that the Fermi level lies in the band, and its size is rough", "VASP supplied the band edges' small steps from the k-mesh to the true extrema, and the spin–orbit shift", "the two mixed elements' chemical potentials differ as the energies of formation of InP and GaP do, or as nearly as the contact allows", "InGaP₂ is an ordered crystal, which stands for the alloy with equal parts"], "caution": "Some of these results are doubtful; see the notes after them.", "electron_barrier_eV": 0.92, "hole_barrier_eV": 0.81, "hse06_band_gap_eV": 1.73, "interface_energy_J_per_m2": 0.8, "interface_energy_with_no_reservoir_J_per_m2": 0.96, "values_are": "means over the cells", "cells_without_a_result": 0, "barrier_standard_error_eV": 0.07, "barrier_standard_error_is": "from the 0.14 eV by which such a contact's cells usually scatter", "chemical_potentials_against_the_elements_eV": {"In": -0.35, "Ga": -0.64, "P": -0.35, "Ag": 0.0}, "cells": [{"contact_face": "(100)", "contact_strains_percent": [-2.5, -2.5], "area_angstrom2": 64.1, "formula": "Ag58Ga16In20P32", "electron_barrier_eV": 0.87, "hole_barrier_eV": 0.86, "interface_energy_J_per_m2": 0.65, "rough_electron_barriers_at_the_semiconductors_upper_and_lower_faces_from_the_field_in_its_middle_eV": [1.0, 0.74], "k_mesh": [4, 4, 1], "largest_force_eV_per_angstrom": 0.106, "relaxation_settled": true, "thickest_mixed_layer_angstrom": 0.0, "contact_atoms": 58, "contact_atoms_over_3.6_angstrom_from_the_semiconductors": 40, "structure_from_the_learned_potential": {"lattice_angstrom": [[8.004, 0.0, 0.0], [0.0, 8.004, 0.0], [0.015, -0.012, 40.234]], "species": ["Ag", "Ag", "Ag", "Ag", "Ag", "Ag", "Ag", "Ag", "Ag", "Ag", "Ag", "Ag", "Ag", "Ag", "Ag", "Ag", "Ag", "Ag", "In", "In", "In", "In", "P", "P", "P", "P", "Ga", "Ga", "Ga", "Ga", "P", "P", "P", "P", "In", "In", "In", "In", "P", "P", "P", "P", "Ga", "Ga", "Ga", "Ga", "P", "P", "P", "P", "In", "In", "In", "In", "P", "P", "P", "P", "Ga", "Ga", "Ga", "Ga", "P", "P", "P", "P", "In", "In", "In", "In", "P", "P", "P", "P", "Ga", "Ga", "Ga", "Ga", "P", "P", "P", "P", "In", "In", "In", "In", "Ag", "Ag", "Ag", "Ag", "Ag", "Ag", "Ag", "Ag", "Ag", "Ag", "Ag", "Ag", "Ag", "Ag", "Ag", "Ag", "Ag", "Ag", "Ag", "Ag", "Ag", "Ag", "Ag", "Ag", "Ag", "Ag", "Ag", "Ag", "Ag", "Ag", "Ag", "Ag", "Ag", "Ag", "Ag", "Ag", "Ag", "Ag", "Ag", "Ag"], "cartesian_positions_angstrom": [[1.995, 1.996, -14.424], [7.997, 4.002, -14.422], [5.996, 6.003, -14.421], [1.997, 6.007, -14.421], [5.998, 2.0, -14.419], [3.998, 4.0, -14.419], [7.996, 8.002, -14.396], [3.999, 8.004, -14.396], [0.0, 2.007, -12.317], [7.99, 5.995, -12.316], [3.991, 2.001, -12.315], [4.003, 6.001, -12.314], [1.992, 7.998, -12.236], [6.001, 0.004, -12.23], [1.997, 4.008, -12.226], [5.994, 3.994, -12.192], [0.018, 4.0, -10.235], [3.968, 4.0, -10.234], [6.0, 6.333, -10.002], [6.002, 1.67, -10.0], [2.0, 1.648, -9.994], [1.997, 6.349, -9.993], [7.999, 6.03, -8.364], [8.002, 1.978, -8.362], [4.003, 1.978, -8.362], [4.002, 6.03, -8.364], [-0.0, 0.003, -7.004], [0.006, 4.006, -7.036], [4.003, 8.007, -7.004], [4.008, 4.006, -7.035], [6.004, -0.0, -5.713], [6.008, 4.002, -5.732], [2.002, 8.004, -5.714], [2.006, 4.002, -5.733], [6.003, 6.003, -4.164], [6.003, 2.001, -4.164], [2.001, 6.003, -4.164], [2.001, 2.001, -4.164], [8.004, 6.003, -2.616], [0.0, 2.001, -2.616], [4.002, 6.003, -2.616], [4.002, 2.001, -2.616], [0.0, 0.0, -1.308], [0.0, 4.002, -1.308], [4.002, 8.004, -1.308], [4.002, 4.002, -1.308], [6.003, 0.0, 0.0], [6.003, 4.002, 0.0], [2.001, 8.004, 0.0], [2.001, 4.002, 0.0], [6.003, 6.003, 1.549], [6.003, 2.001, 1.549], [2.001, 6.003, 1.549], [2.001, 2.001, 1.549], [8.004, 6.003, 3.098], [0.0, 2.001, 3.098], [4.002, 6.003, 3.098], [4.002, 2.001, 3.098], [0.0, 0.0, 4.406], [0.0, 4.002, 4.406], [4.002, 8.004, 4.406], [4.002, 4.002, 4.406], [6.004, -0.006, 5.711], [6.004, 3.996, 5.712], [2.002, 7.998, 5.711], [2.002, 3.996, 5.711], [6.0, 5.998, 7.262], [1.998, 5.998, 7.261], [1.998, 1.996, 7.261], [6.0, 1.996, 7.262], [3.999, 5.992, 8.812], [-0.002, 5.993, 8.813], [8.002, 1.991, 8.813], [3.999, 1.991, 8.813], [-0.001, 7.994, 10.118], [4.001, 7.994, 10.118], [4.001, 3.992, 10.119], [-0.001, 3.992, 10.119], [6.002, 7.987, 11.437], [2.0, 3.985, 11.436], [2.0, 7.987, 11.436], [6.002, 3.985, 11.437], [2.002, 5.985, 13.033], [6.002, 1.983, 13.033], [2.004, 1.983, 13.033], [6.004, 5.985, 13.033], [0.002, 1.983, 15.078], [4.004, 5.985, 15.078], [0.003, 5.992, 15.078], [4.005, 1.99, 15.079], [2.001, 3.987, 15.191], [6.011, 3.988, 15.191], [2.008, 7.99, 15.191], [6.003, 7.989, 15.191], [4.007, 3.99, 17.284], [0.005, 7.992, 17.284], [2.008, 1.988, 17.287], [6.007, 1.988, 17.287], [2.005, 5.989, 17.287], [0.005, 3.987, 17.286], [6.01, 5.989, 17.287], [4.007, 7.989, 17.286], [6.009, 7.991, 19.422], [4.008, 5.99, 19.42], [6.009, 3.989, 19.422], [4.008, 1.988, 19.42], [2.007, 7.991, 19.422], [0.006, 5.99, 19.42], [2.007, 3.989, 19.422], [0.006, 1.988, 19.42], [4.009, 7.991, 21.552], [2.008, 5.99, 21.553], [4.009, 3.989, 21.553], [2.008, 1.988, 21.554], [0.007, 7.991, 21.553], [6.01, 5.99, 21.553], [0.007, 3.989, 21.553], [6.01, 1.988, 21.553], [2.01, 7.992, 23.684], [0.009, 5.993, 23.685], [2.01, 3.99, 23.685], [0.008, 1.986, 23.685], [6.011, 7.991, 23.684], [4.01, 5.992, 23.686], [6.011, 3.99, 23.684], [4.011, 1.986, 23.686]]}, "structure_relaxed_in_r2scan": {"lattice_angstrom": [[8.004, 0.0, 0.0], [0.0, 8.004, 0.0], [0.015, -0.012, 40.234]], "species": ["Ag", "Ag", "Ag", "Ag", "Ag", "Ag", "Ag", "Ag", "Ag", "Ag", "Ag", "Ag", "Ag", "Ag", "Ag", "Ag", "Ag", "Ag", "In", "In", "In", "In", "P", "P", "P", "P", "Ga", "Ga", "Ga", "Ga", "P", "P", "P", "P", "In", "In", "In", "In", "P", "P", "P", "P", "Ga", "Ga", "Ga", "Ga", "P", "P", "P", "P", "In", "In", "In", "In", "P", "P", "P", "P", "Ga", "Ga", "Ga", "Ga", "P", "P", "P", "P", "In", "In", "In", "In", "P", "P", "P", "P", "Ga", "Ga", "Ga", "Ga", "P", "P", "P", "P", "In", "In", "In", "In", "Ag", "Ag", "Ag", "Ag", "Ag", "Ag", "Ag", "Ag", "Ag", "Ag", "Ag", "Ag", "Ag", "Ag", "Ag", "Ag", "Ag", "Ag", "Ag", "Ag", "Ag", "Ag", "Ag", "Ag", "Ag", "Ag", "Ag", "Ag", "Ag", "Ag", "Ag", "Ag", "Ag", "Ag", "Ag", "Ag", "Ag", "Ag", "Ag", "Ag"], "cartesian_positions_angstrom": [[1.995, 1.996, -14.424], [7.997, 4.002, -14.422], [5.996, 6.003, -14.421], [1.997, 6.007, -14.421], [5.998, 2.0, -14.419], [3.998, 4.0, -14.419], [7.996, 8.002, -14.396], [3.999, 8.004, -14.396], [0.0, 2.007, -12.317], [7.99, 5.995, -12.316], [3.991, 2.001, -12.315], [4.003, 6.001, -12.314], [1.992, 7.998, -12.236], [6.001, 0.004, -12.23], [1.997, 4.008, -12.226], [5.994, 3.994, -12.192], [0.018, 4.0, -10.235], [3.968, 4.0, -10.234], [6.0, 6.333, -10.002], [6.002, 1.67, -10.0], [2.0, 1.648, -9.994], [1.997, 6.349, -9.993], [7.999, 6.03, -8.364], [8.002, 1.978, -8.362], [4.003, 1.978, -8.362], [4.002, 6.03, -8.364], [-0.0, 0.003, -7.004], [0.006, 4.006, -7.036], [4.003, 8.007, -7.004], [4.008, 4.006, -7.035], [6.004, -0.0, -5.713], [6.008, 4.002, -5.732], [2.002, 8.004, -5.714], [2.006, 4.002, -5.733], [6.003, 6.003, -4.164], [6.003, 2.001, -4.164], [2.001, 6.003, -4.164], [2.001, 2.001, -4.164], [8.004, 6.003, -2.616], [0.0, 2.001, -2.616], [4.002, 6.003, -2.616], [4.002, 2.001, -2.616], [0.0, 0.0, -1.308], [0.0, 4.002, -1.308], [4.002, 8.004, -1.308], [4.002, 4.002, -1.308], [6.003, 0.0, 0.0], [6.003, 4.002, 0.0], [2.001, 8.004, 0.0], [2.001, 4.002, 0.0], [6.003, 6.003, 1.549], [6.003, 2.001, 1.549], [2.001, 6.003, 1.549], [2.001, 2.001, 1.549], [8.004, 6.003, 3.098], [0.0, 2.001, 3.098], [4.002, 6.003, 3.098], [4.002, 2.001, 3.098], [0.0, 0.0, 4.406], [0.0, 4.002, 4.406], [4.002, 8.004, 4.406], [4.002, 4.002, 4.406], [6.004, -0.006, 5.711], [6.004, 3.996, 5.712], [2.002, 7.998, 5.711], [2.002, 3.996, 5.711], [6.0, 5.998, 7.262], [1.998, 5.998, 7.261], [1.998, 1.996, 7.261], [6.0, 1.996, 7.262], [3.999, 5.992, 8.812], [-0.002, 5.993, 8.813], [8.002, 1.991, 8.813], [3.999, 1.991, 8.813], [-0.001, 7.994, 10.118], [4.001, 7.994, 10.118], [4.001, 3.992, 10.119], [-0.001, 3.992, 10.119], [6.002, 7.987, 11.437], [2.0, 3.985, 11.436], [2.0, 7.987, 11.436], [6.002, 3.985, 11.437], [2.002, 5.985, 13.033], [6.002, 1.983, 13.033], [2.004, 1.983, 13.033], [6.004, 5.985, 13.033], [0.002, 1.983, 15.078], [4.004, 5.985, 15.078], [0.003, 5.992, 15.078], [4.005, 1.99, 15.079], [2.001, 3.987, 15.191], [6.011, 3.988, 15.191], [2.008, 7.99, 15.191], [6.003, 7.989, 15.191], [4.007, 3.99, 17.284], [0.005, 7.992, 17.284], [2.008, 1.988, 17.287], [6.007, 1.988, 17.287], [2.005, 5.989, 17.287], [0.005, 3.987, 17.286], [6.01, 5.989, 17.287], [4.007, 7.989, 17.286], [6.009, 7.991, 19.422], [4.008, 5.99, 19.42], [6.009, 3.989, 19.422], [4.008, 1.988, 19.42], [2.007, 7.991, 19.422], [0.006, 5.99, 19.42], [2.007, 3.989, 19.422], [0.006, 1.988, 19.42], [4.009, 7.991, 21.552], [2.008, 5.99, 21.553], [4.009, 3.989, 21.553], [2.008, 1.988, 21.554], [0.007, 7.991, 21.553], [6.01, 5.99, 21.553], [0.007, 3.989, 21.553], [6.01, 1.988, 21.553], [2.01, 7.992, 23.684], [0.009, 5.993, 23.685], [2.01, 3.99, 23.685], [0.008, 1.986, 23.685], [6.011, 7.991, 23.684], [4.01, 5.992, 23.686], [6.011, 3.99, 23.684], [4.011, 1.986, 23.686]]}}, {"contact_face": "(100)", "contact_strains_percent": [-2.5, -2.5], "area_angstrom2": 80.1, "formula": "Ag72Ga20In25P40", "electron_barrier_eV": 0.87, "hole_barrier_eV": 0.86, "interface_energy_J_per_m2": 0.79, "k_mesh": [4, 4, 1], "largest_force_eV_per_angstrom": 0.026, "relaxation_settled": true, "thickest_mixed_layer_angstrom": 0.0, "contact_atoms": 72, "contact_atoms_over_3.6_angstrom_from_the_semiconductors": 50, "structure_from_the_learned_potential": {"lattice_angstrom": [[4.002, 8.004, 0.0], [-8.004, 4.002, 0.0], [0.075, -4.169, 40.372]], "species": ["Ag", "Ag", "Ag", "Ag", "Ag", "Ag", "Ag", "Ag", "Ag", "Ag", "Ag", "Ag", "Ag", "Ag", "Ag", "Ag", "Ag", "Ag", "Ag", "Ag", "Ag", "In", "In", "In", "In", "In", "P", "P", "P", "P", "P", "Ga", "Ga", "Ga", "Ga", "Ga", "P", "P", "P", "P", "P", "In", "In", "In", "In", "In", "P", "P", "P", "P", "P", "Ga", "Ga", "Ga", "Ga", "Ga", "P", "P", "P", "P", "P", "In", "In", "In", "In", "In", "P", "P", "P", "P", "P", "Ga", "Ga", "Ga", "Ga", "Ga", "P", "P", "P", "P", "P", "In", "In", "In", "In", "In", "P", "P", "P", "P", "P", "Ga", "Ga", "Ga", "Ga", "Ga", "P", "P", "P", "P", "P", "In", "In", "In", "In", "In", "Ag", "Ag", "Ag", "Ag", "Ag", "Ag", "Ag", "Ag", "Ag", "Ag", "Ag", "Ag", "Ag", "Ag", "Ag", "Ag", "Ag", "Ag", "Ag", "Ag", "Ag", "Ag", "Ag", "Ag", "Ag", "Ag", "Ag", "Ag", "Ag", "Ag", "Ag", "Ag", "Ag", "Ag", "Ag", "Ag", "Ag", "Ag", "Ag", "Ag", "Ag", "Ag", "Ag", "Ag", "Ag", "Ag", "Ag", "Ag", "Ag", "Ag", "Ag"], "cartesian_positions_angstrom": [[3.946, 8.004, -14.453], [-5.217, 3.616, -14.403], [1.102, 8.39, -14.401], [-1.664, 8.79, -14.386], [-2.453, 3.217, -14.383], [-4.472, 9.174, -14.369], [0.36, 2.832, -14.368], [-4.824, 6.42, -14.319], [-2.056, 6.004, -14.325], [0.714, 5.587, -14.314], [-1.26, 1.552, -12.383], [-2.86, 10.449, -12.384], [-6.442, 5.186, -12.315], [2.329, 6.819, -12.312], [-0.054, 10.012, -12.228], [1.951, 4.001, -12.168], [-3.676, 4.823, -12.134], [-0.439, 7.2, -12.134], [-0.91, 4.346, -12.092], [-3.194, 7.658, -12.068], [3.947, 8.014, -10.292], [-2.003, 5.98, -9.962], [-1.969, 9.528, -9.966], [-2.029, 2.554, -9.952], [-5.976, 6.397, -9.88], [1.975, 5.586, -9.87], [-3.974, 9.968, -8.358], [-0.026, 2.043, -8.359], [-4.001, 2.01, -8.394], [-3.998, 6.013, -8.339], [-0.007, 6.0, -8.338], [-4.054, 4.0, -7.048], [-3.967, 7.982, -6.985], [0.002, 0.005, -7.044], [-0.028, 4.033, -6.983], [0.057, 8.016, -7.055], [-6.019, 4.004, -5.718], [2.005, 4.002, -5.713], [2.021, 8.002, -5.721], [-2.042, 3.997, -5.718], [-1.953, 8.009, -5.719], [-2.001, 10.005, -4.164], [-6.003, 6.003, -4.164], [2.001, 6.003, -4.164], [-2.001, 2.001, -4.164], [-2.001, 6.003, -4.164], [0.0, 10.005, -2.616], [-4.002, 6.003, -2.616], [-4.002, 10.005, -2.616], [0.0, 2.001, -2.616], [0.0, 6.003, -2.616], [-4.002, 4.002, -1.308], [-4.002, 8.004, -1.308], [0.0, 0.0, -1.308], [0.0, 4.002, -1.308], [0.0, 8.004, -1.308], [-6.003, 4.002, 0.0], [2.001, 4.002, 0.0], [2.001, 8.004, 0.0], [-2.001, 4.002, 0.0], [-2.001, 8.004, 0.0], [-2.001, 10.005, 1.549], [-6.003, 6.003, 1.549], [2.001, 6.003, 1.549], [-2.001, 2.001, 1.549], [-2.001, 6.003, 1.549], [0.0, 10.005, 3.098], [-4.002, 6.003, 3.098], [-4.002, 10.005, 3.098], [0.0, 2.001, 3.098], [0.0, 6.003, 3.098], [-4.002, 4.002, 4.406], [-4.002, 8.004, 4.406], [0.0, 0.0, 4.406], [0.0, 4.002, 4.406], [0.0, 8.004, 4.406], [-6.002, 3.996, 5.711], [2.001, 3.993, 5.708], [2.001, 7.998, 5.713], [-2.0, 3.995, 5.714], [-2.0, 7.998, 5.709], [1.996, 5.993, 7.254], [-2.001, 9.998, 7.259], [-2.004, 6.0, 7.257], [-6.002, 5.996, 7.262], [-2.004, 1.995, 7.269], [-4.007, 9.973, 8.807], [-0.003, 5.99, 8.805], [0.006, 1.943, 8.814], [-4.012, 2.035, 8.819], [-4.0, 6.004, 8.818], [0.025, 8.02, 10.08], [-0.023, 3.96, 10.08], [-4.004, 7.991, 10.13], [-3.996, 11.936, 10.139], [-4.009, 4.041, 10.155], [1.995, 7.986, 11.43], [-1.991, 3.97, 11.435], [-1.964, 8.011, 11.451], [1.969, 3.962, 11.452], [-6.011, 3.983, 11.488], [-1.567, 5.956, 12.96], [1.624, 6.014, 12.986], [-6.581, 5.954, 13.034], [-1.958, 1.966, 13.055], [-1.544, 10.012, 13.061], [-4.012, 7.851, 13.38], [0.368, 8.703, 15.155], [-0.332, 2.991, 15.201], [3.198, 8.221, 15.22], [-3.189, 3.45, 15.235], [0.012, 5.851, 15.266], [-5.993, 3.842, 15.327], [-5.171, 9.461, 15.406], [-2.808, 6.221, 15.403], [-2.424, 9.034, 15.468], [-5.541, 6.638, 15.474], [-1.57, 4.608, 17.405], [1.601, 7.074, 17.414], [-1.984, 1.836, 17.418], [1.187, 4.255, 17.46], [-1.156, 7.427, 17.462], [-7.202, 5.44, 17.471], [-0.768, 10.23, 17.48], [-4.373, 4.997, 17.492], [-3.599, 10.678, 17.495], [-3.985, 7.841, 17.542], [-2.774, 6.225, 19.595], [-3.172, 3.429, 19.599], [0.423, 8.638, 19.598], [0.016, 5.837, 19.593], [-5.589, 6.637, 19.6], [-5.986, 3.837, 19.612], [-2.381, 9.039, 19.606], [-0.386, 3.037, 19.593], [3.209, 8.246, 19.6], [-5.197, 9.451, 19.598], [-4.383, 5.038, 21.733], [-0.782, 10.24, 21.732], [-1.184, 7.439, 21.73], [-1.582, 4.636, 21.731], [-7.185, 5.437, 21.731], [-3.586, 10.639, 21.735], [-3.985, 7.838, 21.732], [-1.982, 1.835, 21.732], [1.618, 7.038, 21.733], [1.219, 4.234, 21.73], [-5.984, 3.836, 23.871], [-2.371, 9.051, 23.867], [-2.783, 6.234, 23.86], [-3.183, 3.431, 23.868], [3.222, 8.242, 23.869], [-5.185, 9.442, 23.862], [-5.597, 6.626, 23.868], [0.426, 8.649, 23.863], [0.018, 5.836, 23.851], [-0.388, 3.023, 23.864]]}, "structure_relaxed_in_r2scan": {"lattice_angstrom": [[4.002, 8.004, 0.0], [-8.004, 4.002, 0.0], [0.078, -4.184, 40.461]], "species": ["Ag", "Ag", "Ag", "Ag", "Ag", "Ag", "Ag", "Ag", "Ag", "Ag", "Ag", "Ag", "Ag", "Ag", "Ag", "Ag", "Ag", "Ag", "Ag", "Ag", "Ag", "In", "In", "In", "In", "In", "P", "P", "P", "P", "P", "Ga", "Ga", "Ga", "Ga", "Ga", "P", "P", "P", "P", "P", "In", "In", "In", "In", "In", "P", "P", "P", "P", "P", "Ga", "Ga", "Ga", "Ga", "Ga", "P", "P", "P", "P", "P", "In", "In", "In", "In", "In", "P", "P", "P", "P", "P", "Ga", "Ga", "Ga", "Ga", "Ga", "P", "P", "P", "P", "P", "In", "In", "In", "In", "In", "P", "P", "P", "P", "P", "Ga", "Ga", "Ga", "Ga", "Ga", "P", "P", "P", "P", "P", "In", "In", "In", "In", "In", "Ag", "Ag", "Ag", "Ag", "Ag", "Ag", "Ag", "Ag", "Ag", "Ag", "Ag", "Ag", "Ag", "Ag", "Ag", "Ag", "Ag", "Ag", "Ag", "Ag", "Ag", "Ag", "Ag", "Ag", "Ag", "Ag", "Ag", "Ag", "Ag", "Ag", "Ag", "Ag", "Ag", "Ag", "Ag", "Ag", "Ag", "Ag", "Ag", "Ag", "Ag", "Ag", "Ag", "Ag", "Ag", "Ag", "Ag", "Ag", "Ag", "Ag", "Ag"], "cartesian_positions_angstrom": [[3.949, 8.01, -14.468], [-5.214, 3.617, -14.419], [1.096, 8.402, -14.416], [-1.662, 8.81, -14.401], [-2.457, 3.214, -14.402], [-4.465, 9.188, -14.381], [0.355, 2.836, -14.381], [-4.824, 6.426, -14.341], [-2.056, 6.012, -14.334], [0.712, 5.599, -14.332], [-1.258, 1.562, -12.371], [-2.851, 10.455, -12.359], [-6.431, 5.192, -12.317], [2.322, 6.83, -12.314], [-0.048, 10.016, -12.211], [1.954, 4.007, -12.17], [-3.67, 4.828, -12.157], [-0.442, 7.198, -12.15], [-0.909, 4.362, -12.099], [-3.195, 7.648, -12.084], [3.949, 8.015, -10.301], [-2.006, 5.993, -9.945], [-1.965, 9.441, -9.955], [-2.042, 2.584, -9.942], [-5.969, 6.414, -9.869], [1.971, 5.587, -9.864], [-3.966, 9.973, -8.353], [-0.031, 2.029, -8.353], [-4.005, 2.002, -8.385], [-3.991, 6.0, -8.32], [-0.013, 6.004, -8.324], [-4.06, 3.988, -7.043], [-3.972, 7.982, -6.984], [0.002, 0.0, -7.037], [-0.028, 4.025, -6.986], [0.057, 8.018, -7.047], [-6.024, 4.004, -5.714], [2.001, 4.002, -5.712], [2.021, 8.001, -5.717], [-2.046, 3.995, -5.719], [-1.954, 8.011, -5.718], [-2.001, 10.005, -4.164], [-6.003, 6.003, -4.164], [2.001, 6.003, -4.164], [-2.001, 2.001, -4.164], [-2.001, 6.003, -4.164], [0.0, 10.005, -2.616], [-4.002, 6.003, -2.616], [-4.002, 10.005, -2.616], [0.0, 2.001, -2.616], [0.0, 6.003, -2.616], [-4.002, 4.002, -1.308], [-4.002, 8.004, -1.308], [0.0, 0.0, -1.308], [0.0, 4.002, -1.308], [0.0, 8.004, -1.308], [-6.003, 4.002, 0.0], [2.001, 4.002, 0.0], [2.001, 8.004, 0.0], [-2.001, 4.002, 0.0], [-2.001, 8.004, 0.0], [-2.001, 10.005, 1.549], [-6.003, 6.003, 1.549], [2.001, 6.003, 1.549], [-2.001, 2.001, 1.549], [-2.001, 6.003, 1.549], [0.0, 10.005, 3.098], [-4.002, 6.003, 3.098], [-4.002, 10.005, 3.098], [0.0, 2.001, 3.098], [0.0, 6.003, 3.098], [-4.002, 4.002, 4.406], [-4.002, 8.004, 4.406], [0.0, 0.0, 4.406], [0.0, 4.002, 4.406], [0.0, 8.004, 4.406], [-6.002, 3.998, 5.708], [2.0, 3.994, 5.707], [1.999, 8.004, 5.712], [-1.999, 3.996, 5.713], [-2.0, 8.003, 5.707], [1.997, 5.995, 7.251], [-1.997, 10.001, 7.258], [-1.999, 6.001, 7.254], [-6.004, 5.997, 7.261], [-2.001, 1.997, 7.272], [-4.006, 9.973, 8.798], [0.0, 5.993, 8.802], [0.01, 1.945, 8.816], [-4.01, 2.037, 8.816], [-3.998, 6.014, 8.808], [0.022, 8.019, 10.074], [-0.02, 3.965, 10.077], [-4.003, 7.997, 10.124], [-3.986, 11.932, 10.13], [-4.016, 4.05, 10.139], [2.005, 7.998, 11.406], [-2.002, 3.971, 11.408], [-1.97, 8.026, 11.44], [1.976, 3.964, 11.442], [-6.006, 3.984, 11.472], [-1.56, 5.955, 12.938], [1.618, 6.027, 12.968], [-6.601, 5.948, 13.016], [-1.973, 1.974, 13.026], [-1.45, 10.023, 13.043], [-4.006, 7.843, 13.379], [0.376, 8.708, 15.155], [-0.344, 2.995, 15.184], [3.188, 8.229, 15.223], [-3.191, 3.454, 15.232], [0.007, 5.859, 15.249], [-6.007, 3.854, 15.292], [-5.172, 9.473, 15.393], [-2.813, 6.22, 15.392], [-2.428, 9.048, 15.43], [-5.543, 6.641, 15.449], [-1.577, 4.609, 17.402], [1.6, 7.078, 17.414], [-1.986, 1.838, 17.402], [1.186, 4.255, 17.45], [-1.162, 7.438, 17.452], [-7.195, 5.44, 17.469], [-0.782, 10.235, 17.473], [-4.381, 4.991, 17.486], [-3.595, 10.686, 17.49], [-3.988, 7.848, 17.538], [-2.773, 6.225, 19.598], [-3.174, 3.426, 19.601], [0.422, 8.636, 19.604], [0.013, 5.838, 19.594], [-5.593, 6.637, 19.609], [-5.987, 3.838, 19.638], [-2.38, 9.041, 19.618], [-0.388, 3.042, 19.595], [3.21, 8.251, 19.606], [-5.202, 9.454, 19.604], [-4.383, 5.04, 21.765], [-0.779, 10.239, 21.761], [-1.187, 7.438, 21.751], [-1.583, 4.632, 21.755], [-7.19, 5.438, 21.76], [-3.586, 10.634, 21.772], [-3.985, 7.836, 21.759], [-1.982, 1.834, 21.759], [1.619, 7.04, 21.76], [1.223, 4.234, 21.749], [-5.984, 3.835, 23.927], [-2.368, 9.05, 23.92], [-2.781, 6.228, 23.904], [-3.186, 3.429, 23.919], [3.227, 8.239, 23.924], [-5.184, 9.44, 23.911], [-5.597, 6.62, 23.921], [0.431, 8.646, 23.918], [0.02, 5.833, 23.884], [-0.391, 3.022, 23.917]]}}, {"contact_face": "(100)", "contact_strains_percent": [2.8, 2.8], "area_angstrom2": 80.1, "formula": "Ag65Ga20In25P40", "electron_barrier_eV": 0.98, "hole_barrier_eV": 0.76, "interface_energy_J_per_m2": 0.89, "k_mesh": [4, 4, 1], "largest_force_eV_per_angstrom": 0.025, "relaxation_settled": true, "thickest_mixed_layer_angstrom": 0.0, "contact_atoms": 65, "contact_atoms_over_3.6_angstrom_from_the_semiconductors": 45, "structure_from_the_learned_potential": {"lattice_angstrom": [[4.002, 8.004, 0.0], [-8.004, 4.002, 0.0], [0.801, 1.901, 39.507]], "species": ["Ag", "Ag", "Ag", "Ag", "Ag", "Ag", "Ag", "Ag", "Ag", "Ag", "Ag", "Ag", "Ag", "Ag", "Ag", "Ag", "Ag", "Ag", "Ag", "In", "In", "In", "In", "In", "P", "P", "P", "P", "P", "Ga", "Ga", "Ga", "Ga", "Ga", "P", "P", "P", "P", "P", "In", "In", "In", "In", "In", "P", "P", "P", "P", "P", "Ga", "Ga", "Ga", "Ga", "Ga", "P", "P", "P", "P", "P", "In", "In", "In", "In", "In", "P", "P", "P", "P", "P", "Ga", "Ga", "Ga", "Ga", "Ga", "P", "P", "P", "P", "P", "In", "In", "In", "In", "In", "P", "P", "P", "P", "P", "Ga", "Ga", "Ga", "Ga", "Ga", "P", "P", "P", "P", "P", "In", "In", "In", "In", "In", "Ag", "Ag", "Ag", "Ag", "Ag", "Ag", "Ag", "Ag", "Ag", "Ag", "Ag", "Ag", "Ag", "Ag", "Ag", "Ag", "Ag", "Ag", "Ag", "Ag", "Ag", "Ag", "Ag", "Ag", "Ag", "Ag", "Ag", "Ag", "Ag", "Ag", "Ag", "Ag", "Ag", "Ag", "Ag", "Ag", "Ag", "Ag", "Ag", "Ag", "Ag", "Ag", "Ag", "Ag", "Ag", "Ag"], "cartesian_positions_angstrom": [[-5.31, 3.432, -14.284], [1.312, 3.416, -14.253], [-2.77, 8.758, -14.252], [-0.033, 0.718, -14.245], [-0.012, 7.473, -14.237], [-1.364, 4.773, -14.24], [-2.666, 2.108, -14.23], [2.645, 6.097, -14.212], [-4.025, 6.094, -14.204], [-0.702, 9.518, -12.351], [0.585, 5.458, -12.314], [-6.005, 5.266, -12.304], [-2.09, 6.87, -12.28], [-0.59, 2.737, -12.282], [-3.374, 10.737, -12.246], [2.076, 8.122, -12.112], [-3.259, 4.106, -12.092], [-4.827, 8.021, -12.096], [-0.088, 7.638, -10.421], [2.126, 5.724, -9.985], [-2.113, 2.181, -10.01], [-1.995, 9.97, -9.947], [-2.053, 5.459, -9.886], [-5.967, 6.494, -9.892], [-0.032, 2.033, -8.43], [0.025, 5.953, -8.362], [-0.023, 10.021, -8.32], [-3.969, 10.006, -8.339], [-4.008, 6.006, -8.319], [-4.047, 4.027, -6.993], [-3.956, 7.999, -7.011], [0.003, 0.04, -7.078], [-0.004, 3.948, -7.008], [0.011, 7.985, -7.034], [-6.037, 4.004, -5.71], [2.015, 4.001, -5.721], [2.018, 8.003, -5.737], [-2.013, 4.003, -5.714], [-1.975, 8.003, -5.706], [-2.001, 10.005, -4.164], [-6.003, 6.003, -4.164], [2.001, 6.003, -4.164], [-2.001, 2.001, -4.164], [-2.001, 6.003, -4.164], [0.0, 10.005, -2.616], [-4.002, 6.003, -2.616], [-4.002, 10.005, -2.616], [0.0, 2.001, -2.616], [0.0, 6.003, -2.616], [-4.002, 4.002, -1.308], [-4.002, 8.004, -1.308], [0.0, 0.0, -1.308], [0.0, 4.002, -1.308], [0.0, 8.004, -1.308], [-6.003, 4.002, 0.0], [2.001, 4.002, 0.0], [2.001, 8.004, 0.0], [-2.001, 4.002, 0.0], [-2.001, 8.004, 0.0], [-2.001, 10.005, 1.549], [-6.003, 6.003, 1.549], [2.001, 6.003, 1.549], [-2.001, 2.001, 1.549], [-2.001, 6.003, 1.549], [0.0, 10.005, 3.098], [-4.002, 6.003, 3.098], [-4.002, 10.005, 3.098], [0.0, 2.001, 3.098], [0.0, 6.003, 3.098], [-4.002, 4.002, 4.406], [-4.002, 8.004, 4.406], [0.0, 0.0, 4.406], [0.0, 4.002, 4.406], [0.0, 8.004, 4.406], [-6.001, 3.992, 5.71], [2.001, 4.003, 5.709], [2.002, 7.987, 5.711], [-2.001, 3.997, 5.707], [-2.0, 8.008, 5.71], [-2.012, 1.99, 7.248], [-6.001, 6.001, 7.25], [-1.993, 6.002, 7.25], [-2.014, 10.004, 7.273], [2.004, 5.993, 7.279], [-0.005, 1.967, 8.788], [-3.997, 6.03, 8.795], [-4.003, 2.006, 8.809], [-0.004, 5.984, 8.82], [-4.006, 9.981, 8.848], [-3.978, 4.043, 10.086], [-0.01, 3.945, 10.098], [-0.059, 8.003, 10.106], [3.983, 7.997, 10.126], [-3.963, 7.984, 10.175], [-1.998, 3.987, 11.414], [-5.989, 4.012, 11.414], [-6.009, 7.949, 11.427], [1.949, 7.966, 11.455], [-1.972, 8.016, 11.53], [-2.556, 2.036, 12.98], [-1.512, 5.947, 12.988], [-6.068, 5.984, 13.045], [1.702, 5.86, 13.065], [-1.82, 10.102, 13.106], [3.63, 8.055, 13.509], [-3.892, 3.243, 15.191], [0.034, 4.795, 15.192], [-3.876, 9.901, 15.209], [-5.264, 7.348, 15.339], [-1.12, 2.066, 15.361], [-1.256, 8.57, 15.376], [-2.726, 5.982, 15.404], [1.475, 7.39, 15.406], [-6.487, 4.67, 15.439], [-1.897, 3.997, 17.293], [2.106, 5.332, 17.304], [-1.886, 10.643, 17.322], [0.782, 9.342, 17.328], [-3.275, 8.01, 17.338], [3.48, 7.992, 17.332], [0.764, 2.739, 17.345], [-0.573, 6.665, 17.343], [-4.566, 5.281, 17.372], [-5.235, 7.33, 19.324], [-2.563, 5.997, 19.311], [0.1, 4.687, 19.324], [-6.567, 4.668, 19.316], [-3.885, 3.313, 19.324], [-1.224, 2.001, 19.309], [-3.899, 10.003, 19.316], [-1.233, 8.666, 19.316], [1.451, 7.334, 19.304], [-4.559, 5.327, 21.299], [-1.893, 3.997, 21.301], [0.772, 2.665, 21.298], [-1.896, 10.665, 21.302], [0.776, 9.33, 21.298], [3.439, 8.003, 21.298], [-3.228, 8.0, 21.296], [-0.553, 6.676, 21.299], [2.104, 5.337, 21.302], [-3.897, 3.325, 23.286], [-1.226, 1.996, 23.285], [-6.56, 4.66, 23.276], [-1.227, 8.671, 23.29], [1.444, 7.345, 23.295], [-3.914, 9.994, 23.275], [-2.541, 6.01, 23.271], [0.11, 4.66, 23.28], [-5.226, 7.329, 23.283]]}, "structure_relaxed_in_r2scan": {"lattice_angstrom": [[4.002, 8.004, 0.0], [-8.004, 4.002, 0.0], [0.777, 1.904, 39.522]], "species": ["Ag", "Ag", "Ag", "Ag", "Ag", "Ag", "Ag", "Ag", "Ag", "Ag", "Ag", "Ag", "Ag", "Ag", "Ag", "Ag", "Ag", "Ag", "Ag", "In", "In", "In", "In", "In", "P", "P", "P", "P", "P", "Ga", "Ga", "Ga", "Ga", "Ga", "P", "P", "P", "P", "P", "In", "In", "In", "In", "In", "P", "P", "P", "P", "P", "Ga", "Ga", "Ga", "Ga", "Ga", "P", "P", "P", "P", "P", "In", "In", "In", "In", "In", "P", "P", "P", "P", "P", "Ga", "Ga", "Ga", "Ga", "Ga", "P", "P", "P", "P", "P", "In", "In", "In", "In", "In", "P", "P", "P", "P", "P", "Ga", "Ga", "Ga", "Ga", "Ga", "P", "P", "P", "P", "P", "In", "In", "In", "In", "In", "Ag", "Ag", "Ag", "Ag", "Ag", "Ag", "Ag", "Ag", "Ag", "Ag", "Ag", "Ag", "Ag", "Ag", "Ag", "Ag", "Ag", "Ag", "Ag", "Ag", "Ag", "Ag", "Ag", "Ag", "Ag", "Ag", "Ag", "Ag", "Ag", "Ag", "Ag", "Ag", "Ag", "Ag", "Ag", "Ag", "Ag", "Ag", "Ag", "Ag", "Ag", "Ag", "Ag", "Ag", "Ag", "Ag"], "cartesian_positions_angstrom": [[-5.29, 3.435, -14.303], [1.317, 3.415, -14.275], [-2.772, 8.757, -14.264], [-0.022, 0.717, -14.261], [-0.005, 7.478, -14.241], [-1.347, 4.775, -14.268], [-2.661, 2.097, -14.236], [2.658, 6.102, -14.212], [-4.019, 6.087, -14.215], [-0.708, 9.536, -12.357], [0.596, 5.458, -12.342], [-5.99, 5.268, -12.33], [-2.098, 6.868, -12.305], [-0.584, 2.728, -12.307], [-3.361, 10.745, -12.254], [2.088, 8.115, -12.139], [-3.201, 4.093, -12.118], [-4.852, 8.019, -12.12], [-0.078, 7.617, -10.478], [2.121, 5.725, -9.98], [-2.095, 2.132, -10.008], [-1.992, 9.983, -9.941], [-2.076, 5.502, -9.878], [-5.985, 6.477, -9.898], [-0.035, 2.027, -8.406], [0.021, 5.951, -8.353], [-0.01, 10.023, -8.307], [-3.975, 10.006, -8.328], [-4.021, 6.004, -8.302], [-4.046, 4.021, -6.986], [-3.967, 8.003, -7.005], [0.001, 0.034, -7.07], [-0.01, 3.952, -7.007], [0.006, 7.979, -7.031], [-6.038, 4.004, -5.706], [2.009, 3.999, -5.719], [2.012, 8.004, -5.733], [-2.016, 4.005, -5.71], [-1.979, 8.004, -5.705], [-2.001, 10.005, -4.164], [-6.003, 6.003, -4.164], [2.001, 6.003, -4.164], [-2.001, 2.001, -4.164], [-2.001, 6.003, -4.164], [0.0, 10.005, -2.616], [-4.002, 6.003, -2.616], [-4.002, 10.005, -2.616], [0.0, 2.001, -2.616], [0.0, 6.003, -2.616], [-4.002, 4.002, -1.308], [-4.002, 8.004, -1.308], [0.0, 0.0, -1.308], [0.0, 4.002, -1.308], [0.0, 8.004, -1.308], [-6.003, 4.002, 0.0], [2.001, 4.002, 0.0], [2.001, 8.004, 0.0], [-2.001, 4.002, 0.0], [-2.001, 8.004, 0.0], [-2.001, 10.005, 1.549], [-6.003, 6.003, 1.549], [2.001, 6.003, 1.549], [-2.001, 2.001, 1.549], [-2.001, 6.003, 1.549], [0.0, 10.005, 3.098], [-4.002, 6.003, 3.098], [-4.002, 10.005, 3.098], [0.0, 2.001, 3.098], [0.0, 6.003, 3.098], [-4.002, 4.002, 4.406], [-4.002, 8.004, 4.406], [0.0, 0.0, 4.406], [0.0, 4.002, 4.406], [0.0, 8.004, 4.406], [-6.002, 3.997, 5.713], [2.0, 4.006, 5.712], [2.002, 7.989, 5.713], [-2.001, 3.998, 5.709], [-2.0, 8.009, 5.712], [-2.008, 1.99, 7.252], [-5.995, 6.004, 7.254], [-1.988, 6.003, 7.253], [-2.01, 10.006, 7.276], [2.004, 5.995, 7.284], [-0.0, 1.972, 8.787], [-3.99, 6.035, 8.795], [-3.999, 2.006, 8.808], [-0.006, 5.99, 8.823], [-4.002, 9.986, 8.845], [-3.973, 4.041, 10.074], [-0.006, 3.951, 10.095], [-0.053, 8.007, 10.112], [3.981, 8.0, 10.123], [-3.96, 7.989, 10.172], [-1.997, 4.0, 11.396], [-5.979, 4.009, 11.39], [-6.002, 7.965, 11.417], [1.953, 7.973, 11.443], [-1.974, 8.027, 11.522], [-2.53, 2.054, 12.97], [-1.53, 5.956, 12.999], [-6.043, 5.983, 13.025], [1.703, 5.873, 13.062], [-1.84, 10.108, 13.102], [3.62, 8.05, 13.565], [-3.895, 3.202, 15.214], [0.04, 4.817, 15.212], [-3.878, 9.893, 15.229], [-5.26, 7.342, 15.342], [-1.123, 2.072, 15.388], [-1.256, 8.568, 15.397], [-2.722, 5.974, 15.424], [1.479, 7.379, 15.435], [-6.466, 4.692, 15.438], [-1.902, 3.998, 17.3], [2.113, 5.322, 17.307], [-1.893, 10.645, 17.318], [0.782, 9.333, 17.343], [-3.276, 8.004, 17.354], [3.492, 7.996, 17.338], [0.764, 2.742, 17.354], [-0.573, 6.669, 17.36], [-4.559, 5.276, 17.388], [-5.239, 7.326, 19.34], [-2.568, 5.998, 19.326], [0.09, 4.689, 19.323], [-6.569, 4.673, 19.315], [-3.884, 3.3, 19.323], [-1.228, 2.003, 19.323], [-3.899, 10.004, 19.317], [-1.243, 8.668, 19.329], [1.46, 7.325, 19.304], [-4.557, 5.322, 21.304], [-1.906, 3.996, 21.311], [0.764, 2.668, 21.299], [-1.906, 10.67, 21.297], [0.774, 9.324, 21.299], [3.44, 8.004, 21.309], [-3.237, 7.996, 21.309], [-0.55, 6.683, 21.302], [2.095, 5.33, 21.301], [-3.916, 3.322, 23.293], [-1.234, 1.994, 23.294], [-6.567, 4.661, 23.282], [-1.24, 8.679, 23.296], [1.443, 7.347, 23.3], [-3.924, 9.989, 23.273], [-2.538, 6.018, 23.274], [0.096, 4.655, 23.28], [-5.234, 7.327, 23.285]]}}, {"contact_face": "(110)", "contact_strains_percent": [3.4, -2.5], "area_angstrom2": 48.0, "formula": "Ag34Ga12In15P25", "electron_barrier_eV": 0.96, "hole_barrier_eV": 0.77, "interface_energy_J_per_m2": 0.89, "k_mesh": [6, 4, 1], "largest_force_eV_per_angstrom": 0.026, "relaxation_settled": true, "thickest_mixed_layer_angstrom": 0.3, "contact_atoms": 34, "contact_atoms_over_3.6_angstrom_from_the_semiconductors": 20, "structure_from_the_learned_potential": {"lattice_angstrom": [[4.002, 4.002, 0.0], [-8.004, 4.002, 0.0], [-0.043, 2.4, 37.481]], "species": ["Ag", "Ag", "Ag", "Ag", "Ag", "Ag", "Ag", "Ag", "Ag", "In", "In", "In", "P", "P", "P", "Ga", "Ga", "Ga", "P", "P", "P", "In", "In", "In", "P", "P", "P", "Ga", "Ga", "Ga", "P", "P", "P", "In", "In", "In", "P", "P", "P", "Ga", "Ga", "Ga", "P", "P", "P", "In", "In", "In", "P", "P", "P", "Ga", "Ga", "Ga", "P", "P", "P", "In", "In", "In", "Ag", "P", "Ag", "Ag", "Ag", "Ag", "Ag", "Ag", "Ag", "Ag", "Ag", "Ag", "Ag", "Ag", "Ag", "Ag", "Ag", "Ag", "Ag", "Ag", "Ag", "Ag", "Ag", "Ag", "Ag", "Ag"], "cartesian_positions_angstrom": [[-0.327, 0.399, -13.511], [-3.336, 3.391, -13.401], [-1.313, 5.422, -13.338], [1.67, 2.378, -13.314], [-0.818, 2.961, -12.068], [-3.845, 5.885, -12.054], [1.21, 4.882, -11.954], [-5.79, 3.836, -11.89], [-0.313, 0.376, -10.68], [2.001, 2.086, -10.076], [-1.921, 5.573, -10.032], [-2.079, 2.534, -9.7], [-3.986, 5.986, -8.413], [0.055, 2.004, -8.346], [-0.082, 6.02, -8.306], [-4.065, 4.042, -7.018], [0.03, -0.032, -7.064], [0.038, 4.018, -7.001], [-6.024, 4.004, -5.695], [2.038, 4.004, -5.723], [-2.012, 3.998, -5.734], [-2.001, 6.003, -4.164], [2.001, 2.001, -4.164], [-2.001, 2.001, -4.164], [-4.002, 2.001, -2.616], [-4.002, 6.003, -2.616], [0.0, 2.001, -2.616], [-4.002, 4.002, -1.308], [0.0, 0.0, -1.308], [0.0, 4.002, -1.308], [-6.003, 4.002, 0.0], [2.001, 4.002, 0.0], [-2.001, 4.002, 0.0], [-2.001, 6.003, 1.549], [2.001, 2.001, 1.549], [-2.001, 2.001, 1.549], [-4.002, 2.001, 3.098], [-4.002, 6.003, 3.098], [0.0, 2.001, 3.098], [-4.002, 4.002, 4.406], [0.0, 0.0, 4.406], [0.0, 4.002, 4.406], [-5.999, 3.999, 5.714], [2.001, 3.994, 5.709], [-2.003, 3.994, 5.705], [-2.011, 5.991, 7.257], [-2.009, 1.997, 7.257], [-5.994, 6.003, 7.271], [-0.008, 1.998, 8.803], [-0.01, 5.959, 8.808], [-3.993, 6.016, 8.825], [-4.027, 3.972, 10.073], [0.005, 0.033, 10.141], [0.021, 3.97, 10.145], [-2.041, 3.968, 11.376], [-5.984, 4.094, 11.448], [2.027, 3.952, 11.487], [-2.266, 6.002, 12.849], [-1.97, 2.024, 12.977], [-5.593, 6.043, 13.221], [0.24, 0.461, 14.089], [-0.204, 5.679, 14.412], [-0.235, 3.08, 15.072], [-3.518, 5.91, 15.348], [-5.326, 3.801, 15.42], [1.915, 4.912, 15.607], [-2.87, 3.379, 16.807], [2.118, 2.326, 16.812], [-0.864, 5.322, 16.877], [0.21, 0.312, 16.953], [-0.388, 2.813, 18.196], [-3.356, 5.803, 18.256], [-5.354, 3.824, 18.331], [1.638, 4.793, 18.38], [2.129, 2.302, 19.731], [-0.868, 5.309, 19.727], [0.137, 0.297, 19.776], [-2.863, 3.298, 19.726], [1.635, 4.803, 21.248], [-5.369, 3.804, 21.209], [-0.368, 2.806, 21.125], [-3.367, 5.794, 21.159], [-2.885, 3.299, 22.63], [2.144, 2.298, 22.638], [-0.871, 5.308, 22.599], [0.14, 0.29, 22.612]]}, "structure_relaxed_in_r2scan": {"lattice_angstrom": [[4.002, 4.002, 0.0], [-8.004, 4.002, 0.0], [-0.01, 2.398, 37.49]], "species": ["Ag", "Ag", "Ag", "Ag", "Ag", "Ag", "Ag", "Ag", "Ag", "In", "In", "In", "P", "P", "P", "Ga", "Ga", "Ga", "P", "P", "P", "In", "In", "In", "P", "P", "P", "Ga", "Ga", "Ga", "P", "P", "P", "In", "In", "In", "P", "P", "P", "Ga", "Ga", "Ga", "P", "P", "P", "In", "In", "In", "P", "P", "P", "Ga", "Ga", "Ga", "P", "P", "P", "In", "In", "In", "Ag", "P", "Ag", "Ag", "Ag", "Ag", "Ag", "Ag", "Ag", "Ag", "Ag", "Ag", "Ag", "Ag", "Ag", "Ag", "Ag", "Ag", "Ag", "Ag", "Ag", "Ag", "Ag", "Ag", "Ag", "Ag"], "cartesian_positions_angstrom": [[-0.357, 0.408, -13.524], [-3.346, 3.405, -13.415], [-1.325, 5.425, -13.353], [1.654, 2.375, -13.318], [-0.845, 2.964, -12.097], [-3.852, 5.906, -12.075], [1.199, 4.876, -11.962], [-5.8, 3.841, -11.898], [-0.322, 0.406, -10.694], [2.041, 2.073, -10.056], [-1.934, 5.584, -10.018], [-2.066, 2.565, -9.698], [-3.974, 5.979, -8.382], [0.066, 1.99, -8.347], [-0.069, 6.019, -8.306], [-4.052, 4.026, -7.007], [0.031, -0.031, -7.05], [0.043, 4.016, -7.01], [-6.02, 4.003, -5.692], [2.037, 4.002, -5.72], [-2.0, 3.998, -5.735], [-2.001, 6.003, -4.164], [2.001, 2.001, -4.164], [-2.001, 2.001, -4.164], [-4.002, 2.001, -2.616], [-4.002, 6.003, -2.616], [0.0, 2.001, -2.616], [-4.002, 4.002, -1.308], [0.0, 0.0, -1.308], [0.0, 4.002, -1.308], [-6.003, 4.002, 0.0], [2.001, 4.002, 0.0], [-2.001, 4.002, 0.0], [-2.001, 6.003, 1.549], [2.001, 2.001, 1.549], [-2.001, 2.001, 1.549], [-4.002, 2.001, 3.098], [-4.002, 6.003, 3.098], [0.0, 2.001, 3.098], [-4.002, 4.002, 4.406], [0.0, 0.0, 4.406], [0.0, 4.002, 4.406], [-6.0, 4.002, 5.717], [2.001, 3.998, 5.709], [-2.006, 3.998, 5.706], [-2.012, 5.993, 7.256], [-2.008, 1.998, 7.256], [-5.996, 6.006, 7.27], [-0.009, 2.004, 8.804], [-0.009, 5.962, 8.806], [-3.995, 6.017, 8.826], [-4.028, 3.97, 10.069], [0.003, 0.034, 10.138], [0.015, 3.975, 10.15], [-2.052, 3.97, 11.381], [-5.979, 4.111, 11.435], [2.022, 3.96, 11.482], [-2.25, 6.024, 12.835], [-1.979, 2.024, 12.995], [-5.613, 6.062, 13.245], [0.23, 0.46, 14.118], [-0.226, 5.671, 14.408], [-0.216, 3.041, 15.087], [-3.52, 5.915, 15.336], [-5.32, 3.812, 15.429], [1.895, 4.91, 15.629], [-2.864, 3.385, 16.826], [2.136, 2.324, 16.83], [-0.842, 5.308, 16.878], [0.216, 0.321, 16.959], [-0.379, 2.814, 18.212], [-3.34, 5.809, 18.249], [-5.338, 3.818, 18.32], [1.641, 4.805, 18.385], [2.14, 2.298, 19.738], [-0.858, 5.311, 19.724], [0.143, 0.297, 19.777], [-2.857, 3.29, 19.738], [1.649, 4.8, 21.247], [-5.364, 3.807, 21.197], [-0.361, 2.802, 21.136], [-3.353, 5.788, 21.155], [-2.881, 3.304, 22.638], [2.156, 2.292, 22.647], [-0.858, 5.32, 22.591], [0.149, 0.285, 22.612]]}}], "notes_on_the_results": {"notes": ["the search could add or remove atoms at the chemical potentials given, as if from a reservoir, and the interface energy includes what that gained; had the two crystals been their only source, with pure elements left over or the alloy's proportions shifted, the same cells would give 0.96 J/m², or less if those elements reacted in turn", "along (001) this ordered alloy is a stack of pure planes, and the search tried only three of each face's four endings, so which parent compound's layer meets the contact, and a surplus of up to a plane, may come from that limit or from only a slight preference"]}, "run_times": ["structure search with the learned potential PET-MAD, 4 runs (86 to 157 atoms): 448 to 714 s each on 16 vCPUs (AMD EPYC).", "r²SCAN relaxation in our DFT code, 4 runs (86 to 157 atoms): 94 to 219 s each on 16 vCPUs (AMD EPYC, Intel Xeon).", "r²SCAN single point in our DFT code (126 atoms): 1,169 s on 16 vCPUs (Intel Xeon).", "r²SCAN single point in our DFT code, 2 runs (150 to 157 atoms): 188 to 273 s each on 60 vCPUs (AMD EPYC, Intel Xeon).", "r²SCAN single point in our DFT code (86 atoms): 137 s on 16 vCPUs (Intel Xeon)."]}